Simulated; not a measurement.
{"formula": "LiMnTiF6", "space_group": "P321", "property": "phonon spectrum", "method": {"name": "harmonic phonons by finite displacements in r²SCAN+U", "program": "Our DFT code for the forces and phonopy 4.13 for the interpolation, with our own scripts for the force constants and sums", "known_error": "In our tests of r²SCAN, 11 of 136 crystals with a measured structure had an imaginary mode, and in 7 crystals whose lowest mode was at 20i to 73i cm⁻¹, VASP's lay within 9 cm⁻¹ of it."}, "notes": ["The force constants are from frozen waves at 4 distinct wavevectors, on a superlattice that is at least 9 Å across.", "The LO–TO splitting is from Born charges and ε∞ found by perturbation theory in our DFT code with PBEsol+U, on the crystal as relaxed in PBEsol+U, with a U of 3.9 eV on Mn and 4 eV on Ti, so the longitudinal modes and the highest frequency are less sure than the rest.", "The optical frequencies at Γ are without the shift of the longitudinal modes.", "The zone's boundary is listed only where a wave doubles the cell.", "The forces are those of its calculated ferrimagnetic order at 0 K.", "A negative frequency is an imaginary one.", "The remaining notes are on the crystal's structure and ground state.", "In our tests on five chlorides and bromides, the gap in r²SCAN with a U was up to 1.5 eV too narrow. We have tested no fluoride, whose gap may be several eV too narrow.", "r²SCAN+U can choose the wrong magnetic order, or give one to a crystal that really has none."], "caution": "Some of these results are doubtful; see the notes after them.", "values": {"has_imaginary_modes": true, "most_imaginary_frequency_cm-1": -19, "most_imaginary_at": "Γ", "highest_frequency_cm-1": 618, "optical_frequencies_at_gamma_cm-1": [-19, 95, 95, 107, 107, 112, 113, 122, 124, 124, 126, 129, 129, 146, 153, 153, 164, 164, 185, 185, 187, 198, 199, 199, 200, 218, 218, 221, 221, 222, 227, 238, 238, 248, 248, 257, 257, 273, 274, 274, 274, 278, 280, 280, 285, 285, 285, 285, 316, 317, 317, 324, 328, 328, 336, 362, 376, 376, 386, 386, 390, 390, 393, 406, 428, 428, 445, 445, 467, 467, 472, 507, 514, 540, 548, 548, 574, 574], "highest_longitudinal_frequency_at_gamma_cm-1": 618, "frequencies_at_zone_boundary_cm-1": {"M": [-18, 56, 64, 76, 79, 96, 104, 112, 116, 118, 122, 134, 135, 141, 144, 144, 151, 156, 160, 161, 166, 173, 175, 184, 184, 188, 196, 196, 196, 212, 218, 228, 230, 231, 236, 239, 242, 245, 248, 255, 266, 267, 269, 270, 276, 281, 283, 286, 292, 296, 301, 310, 310, 322, 324, 334, 339, 340, 366, 372, 384, 388, 395, 397, 399, 413, 416, 428, 442, 449, 464, 467, 480, 480, 488, 539, 542, 546, 583, 589, 597], "L": [79, 82, 86, 97, 105, 108, 109, 110, 120, 128, 128, 130, 135, 137, 143, 146, 147, 149, 153, 154, 159, 164, 165, 173, 174, 180, 191, 194, 198, 203, 212, 216, 223, 230, 234, 237, 247, 253, 262, 263, 266, 267, 269, 277, 284, 285, 293, 296, 299, 302, 308, 317, 322, 324, 331, 344, 355, 363, 367, 374, 376, 382, 387, 393, 394, 406, 419, 431, 452, 463, 465, 466, 478, 485, 487, 521, 536, 539, 545, 563, 567], "A": [88, 88, 88, 88, 105, 111, 111, 123, 123, 126, 128, 129, 129, 131, 142, 142, 150, 150, 151, 160, 160, 168, 171, 180, 183, 183, 188, 191, 191, 194, 209, 209, 222, 224, 224, 239, 247, 252, 252, 264, 264, 274, 274, 276, 283, 286, 288, 288, 300, 300, 305, 325, 327, 327, 343, 343, 359, 361, 369, 370, 370, 390, 390, 391, 395, 395, 425, 448, 448, 462, 462, 469, 476, 486, 486, 509, 509, 538, 538, 546, 617]}, "dispersion_cm-1": {"(ζ, 0, 0)": {"ζ = 0": [-19, 0, 0, 0, 95, 101, 107, 108, 111, 113, 122, 124, 124, 126, 129, 130, 146, 153, 157, 164, 165, 185, 187, 195, 198, 199, 200, 200, 218, 221, 221, 222, 224, 227, 238, 240, 248, 248, 257, 257, 273, 274, 274, 274, 278, 280, 284, 285, 285, 285, 293, 316, 317, 322, 324, 328, 330, 336, 362, 376, 386, 387, 388, 390, 393, 406, 409, 428, 429, 445, 464, 467, 472, 507, 514, 540, 548, 548, 572, 574, 599], "ζ = 1/4*": [-8, 31, 42, 62, 82, 95, 103, 105, 116, 119, 123, 129, 131, 133, 134, 140, 147, 156, 159, 161, 166, 180, 185, 189, 190, 194, 196, 201, 208, 211, 219, 221, 230, 232, 236, 241, 243, 246, 254, 260, 267, 269, 271, 275, 276, 280, 281, 286, 290, 292, 294, 312, 315, 318, 326, 333, 335, 338, 363, 375, 385, 387, 390, 395, 396, 410, 412, 426, 431, 451, 465, 468, 469, 497, 502, 540, 545, 547, 579, 581, 599], "ζ = 1/2": [-18, 56, 64, 76, 79, 96, 104, 112, 116, 118, 122, 134, 135, 141, 144, 144, 151, 156, 160, 161, 166, 173, 175, 184, 184, 188, 196, 196, 196, 212, 218, 228, 230, 231, 236, 239, 242, 245, 248, 255, 266, 267, 269, 270, 276, 281, 283, 286, 292, 296, 301, 310, 310, 322, 324, 334, 339, 340, 366, 372, 384, 388, 395, 397, 399, 413, 416, 428, 442, 449, 464, 467, 480, 480, 488, 539, 542, 546, 583, 589, 597]}, "(ζ, ζ, 0)": {"ζ = 0": [-19, 0, 0, 0, 95, 101, 107, 108, 111, 113, 122, 124, 124, 126, 129, 130, 146, 153, 157, 164, 165, 185, 187, 195, 198, 199, 200, 200, 218, 221, 221, 222, 224, 227, 238, 240, 248, 248, 257, 257, 273, 274, 274, 274, 278, 280, 284, 285, 285, 285, 293, 316, 317, 322, 324, 328, 330, 336, 362, 376, 386, 387, 388, 390, 393, 406, 409, 428, 429, 445, 464, 467, 472, 507, 514, 540, 548, 548, 572, 574, 599], "ζ = 1/3*": [-42, 73, 73, 82, 89, 89, 94, 118, 118, 120, 120, 127, 134, 143, 143, 152, 152, 155, 161, 164, 164, 170, 181, 182, 182, 184, 184, 199, 200, 200, 229, 229, 230, 232, 235, 235, 245, 245, 253, 253, 255, 261, 271, 271, 276, 282, 285, 285, 295, 295, 307, 309, 309, 325, 326, 326, 337, 342, 371, 371, 386, 386, 389, 399, 407, 407, 427, 427, 451, 451, 455, 460, 481, 481, 481, 541, 541, 544, 585, 593, 593], "ζ = 1/2": [-18, 56, 64, 76, 79, 96, 104, 112, 116, 118, 122, 134, 135, 141, 144, 144, 151, 156, 160, 161, 166, 173, 175, 184, 184, 188, 196, 196, 196, 212, 218, 228, 230, 231, 236, 239, 242, 245, 248, 255, 266, 267, 269, 270, 276, 281, 283, 286, 292, 296, 301, 310, 310, 322, 324, 334, 339, 340, 366, 372, 384, 388, 395, 397, 399, 413, 416, 428, 442, 449, 464, 467, 480, 480, 488, 539, 542, 546, 583, 589, 597]}, "(0, 0, ζ)": {"ζ = 0": [0, 0, 0, 71, 95, 95, 107, 107, 113, 119, 122, 124, 124, 128, 129, 129, 153, 153, 161, 164, 164, 185, 185, 195, 198, 199, 199, 201, 218, 218, 221, 221, 227, 229, 238, 238, 248, 248, 257, 257, 273, 274, 274, 274, 278, 280, 280, 285, 285, 285, 288, 317, 317, 319, 324, 328, 328, 362, 368, 376, 376, 387, 387, 390, 390, 393, 406, 428, 428, 445, 445, 467, 467, 505, 514, 540, 548, 548, 574, 574, 618], "ζ = 1/4*": [58, 67, 80, 95, 99, 102, 105, 111, 112, 120, 121, 123, 127, 135, 135, 141, 142, 149, 159, 164, 169, 172, 179, 186, 186, 191, 194, 196, 201, 204, 213, 225, 225, 227, 229, 239, 240, 255, 256, 257, 264, 272, 276, 278, 282, 284, 290, 291, 293, 299, 305, 316, 320, 324, 334, 336, 337, 356, 365, 366, 379, 389, 391, 392, 395, 400, 420, 425, 431, 448, 460, 464, 478, 481, 505, 531, 543, 543, 545, 565, 618], "ζ = 1/2": [88, 88, 88, 88, 105, 111, 111, 123, 123, 126, 128, 129, 129, 131, 142, 142, 150, 150, 151, 160, 160, 168, 171, 180, 183, 183, 188, 191, 191, 194, 209, 209, 222, 224, 224, 239, 247, 252, 252, 264, 264, 274, 274, 276, 283, 286, 288, 288, 300, 300, 305, 325, 327, 327, 343, 343, 359, 361, 369, 370, 370, 390, 390, 391, 395, 395, 425, 448, 448, 462, 462, 469, 476, 486, 486, 509, 509, 538, 538, 546, 617]}}, "density_of_states": {"bin_width_cm-1": 40, "percent_of_modes": [0, 3, 8, 13, 11, 9, 11, 10, 6, 9, 5, 5, 3, 5, 2, 0], "percent_imaginary": 0.1}, "mean_frequency_cm-1": null, "zero_point_energy_meV_per_atom": null, "vibrational_entropy_J_per_K_mol_atoms": null, "isochoric_heat_capacity_J_per_K_mol_atoms": null}, "structure": {"cell": {"a": 8.721, "c": 4.733}, "sites": [["Li", "1a", 0, 0, 0], ["Li", "2d", "1/3", "2/3", 0.4964], ["Mn", "3e", 0.641, 0, 0], ["Ti", "3f", 0.3099, 0, 0.5], ["F", "6g", 0.1114, 0.5298, 0.7314], ["F", "6g", 0.1114, 0.2223, 0.7654], ["F", "6g", 0.2256, 0.4404, 0.2782]], "relaxed_in": "r²SCAN+U (U = 1.7 eV on Mn and 1.4 eV on Ti)", "starting_structure": "a calculated one from the Materials Project"}, "ground_state": {"method": "r²SCAN+U", "program": "our DFT code", "energy_above_hull_meV_per_atom": 0, "magnetic_order": "ferrimagnetic", "kind_of_order_is_decided_in_this_method": false}, "notes_on_the_results": {"notes": ["There are imaginary modes at 2 of the 4 wavevectors that were calculated. The lowest calculated mode is 19i cm⁻¹ at Γ. It has 85% of its kinetic energy on F. Li moves furthest. So the crystal would probably distort at 0 K, unless zero-point motion prevents it. Heat can make such a structure stable, which harmonic phonons can't show. The interpolation between the waves goes down to 42i cm⁻¹, which may be its own error.", "The sums over the modes don't count as values, since they need every mode to be real. With every imaginary mode taken as a real one of the same size, the sums over the zone give a mean frequency of 279 cm⁻¹, a zero-point energy of 51.8 meV per atom, and at 298 K an entropy of 23.1 and a heat capacity of 21.1 J/(K·mol of atoms).", "The dispersion's lines are in the reciprocal axes of the conventional cell, and run from Γ up to the wave that doubles the primitive cell. A point with * is interpolated, which is least sure for the lowest branches, and can make a real mode imaginary. At ζ = 0 the longitudinal modes have their shift for that direction. On a superlattice under 10 Å across, a low mode with * can be off by half or more, as one was in our test of HfVGe. A mode with * that lies below the lowest calculated one may be the interpolation's own error. Here the interpolation may well make the lowest modes too soft.", "The remaining notes are on the crystal's structure and ground state.", "The magnetic order is undecided, since the lowest states are too close to rank with confidence."]}, "run_times": {"this_property": ["Our DFT code, r²SCAN+U single point, 129 runs (spin-polarised): from 25 s (27 atoms, 96 k-points) to 3.6 min (54 atoms, 48 k-points) on 16 vCPUs (AMD EPYC), summing to 4.1 h.", "Our DFT code, PBEsol+U single point, 2 runs (27 atoms, 36 k-points, spin-polarised): 18 to 29 s each on 4 vCPUs (AMD EPYC).", "Our DFT code, PBEsol+U single point (27 atoms, 180 k-points, spin-polarised): 25 s on 16 vCPUs (AMD EPYC).", "Our DFT code, PBEsol+U search for the lowest filling of the orbitals (27 atoms, 9 k-points, spin-polarised, light settings): 75 s on 4 vCPUs (AMD EPYC).", "Our DFT code, PBEsol+U relaxation (27 atoms, 36 k-points, spin-polarised, 5 steps): 18 s on 16 vCPUs (AMD EPYC).", "Our DFT code, PBEsol+U single point with band energies, 2 runs (27 atoms, 180 k-points, spin-polarised): 37 s (bands at 37 k-points) and 41 s (bands at 57 k-points) on 16 vCPUs (AMD EPYC).", "Our DFT code, PBEsol+U DFPT permittivity and Born charges with their ground state (27 atoms, 36 k-points, spin-polarised): 3.8 min on 16 vCPUs (AMD EPYC).", "phonopy, phonon spectrum and thermal properties from given force constants (27 atoms): 18 s on 4 vCPUs (Intel Xeon).", "phonopy, phonon density of states from given force constants (27 atoms): 6 s on 4 vCPUs (Intel Xeon).", "phonopy, phonon dispersion from given force constants (27 atoms): 2 s on 4 vCPUs (Intel Xeon).", "Together these used 68 vCPU-hours."]}}